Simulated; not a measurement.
{"formula": "AuSc3N2", "space_group": "P6_3/mmc", "property": "magnetic ground state among collinear orders", "method": {"name": "r²SCAN", "program": "dft", "known_error": "On metals with no moment on V to Ni or in an f shell in our tests, it told rightly whether a magnet has a net moment or is an antiferromagnet in 4 of 7, gave moments to 7 of 18 that have no magnetic order, and made weak magnets' moments several times too large. Its competing phases and elements may have used any of our builds. Put on one zero, their energies agreed within 0.13 meV per atom in nine of ten, but about one magnetic run in fifty ended in another state."}, "notes": ["The moments are spins alone, and a site's is that within a sphere whose radius is about 0.4 of its atom's shortest bond.", "A label such as Sc2 counts that element's sites, in the structure's order.", "The values with spin–orbit coupling rest on a further run, with no atom moved and the spins started along c. All the others leave it out."], "caution": "Some of these results are doubtful; see the notes after them.", "values": {"magnetic_order": "ferromagnetic", "kind_of_order_is_decided_in_this_method": false, "net_moment_μB_per_formula_unit": 0.57, "magnetisation_T": 0.077, "site_moments_μB": {"Au": 0.04, "Sc2": 0.08}, "spin_polarisation_at_fermi_level_percent": -20, "with_spin_orbit": {"net_spin_moment_μB_per_formula_unit": 0.45}, "without_it_on_the_same_k_points": {"net_spin_moment_μB_per_formula_unit": 0.5}, "list_of_orders": [{"order": "parallel spins", "energy_meV_per_magnetic_atom": 0}, {"order": "no moments", "energy_meV_per_magnetic_atom": 4.0}]}, "structure": {"cell": {"a": 3.212, "c": 19.154}, "sites": [["Au", "2b", 0, 0, 0.25], ["Sc", "2a", 0, 0, 0], ["Sc", "4f", "1/3", "2/3", 0.1316], ["N", "4f", "1/3", "2/3", 0.5694]], "relaxed_in": "r²SCAN", "starting_structure": "a calculated one from the Open Quantum Materials Database"}, "ground_state": {"method": "r²SCAN", "program": "dft", "energy_above_hull_meV_per_atom": 116}, "notes_on_the_results": {"notes": ["By their coarse meshes of k-points, the list's energies can be several meV off.", "The polarisation is averaged over about 0.1 eV, and is negative since it favours the minority spin.", "The magnetic order is undecided, since a rougher run with opposed spins, which are slight within the atomic spheres, ended near or below parallel spins and wasn't followed up. The values are for the lowest of the other states. DFT often gives a metal weak moments that the real one lacks, so this one's may not be real.", "No state is clearly lower than this one, of those found from seven collinear starts. The list's distances and energies, per magnetic atom, are from rougher runs with fewer k-points, on the structure relaxed from parallel spins. With the two compared states relaxed and with the full k-points, the best other state lies 4.5 meV per magnetic atom higher. One rougher run, whose opposed spins are slight within the atomic spheres, ended 1.2 meV per magnetic atom above parallel spins, and isn't counted among the other states. So parallel spins may lead by less or not at all. The atoms that count as magnetic here are all of the Au and 2/3 of the Sc."]}}